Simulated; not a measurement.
{"formula": "LaOF", "space_group": "P4/nmm", "property": "Seebeck coefficient against doping and temperature", "of": {"carriers": "holes"}, "method": {"name": "Boltzmann equation at a constant relaxation time, on HSE06's bands with spin–orbit coupling, as our own script fitted them to its levels and r²SCAN's", "program": "The DFT code and BoltzTraP2 26.3.1"}, "notes": ["BoltzTraP2 interpolated the bands from 286 k-points that symmetry leaves distinct, and misses further points near the edges by about 2 meV.", "Each mass is that of one parabolic band with as many holes and the same conductivity or Seebeck coefficient.", "The values without an axis are for grains of all orientations side by side.", "While one sign of carrier conducts, the coefficient depends on how the relaxation time changes with energy, and not on its length. The second set of values has scattering in proportion to the density of states, which in doped crystals missed measurements by more, nearly always falling short, and sometimes had the wrong sign.", "Doping only moves the Fermi level in the static crystal's bands, which is crude at 10²¹ per cm³. Phonon drag and polarons are left out, and whether the crystal can be so doped or so heated isn't calculated.", "The remaining notes are on the crystal's structure and ground state.", "The gap in r²SCAN is typically 20 to 30% too narrow, by our tests."], "caution": "Some of these results are doubtful; see the notes after them.", "values": {"net_doping_per_cm3": [1e+18, 1e+19, 1e+20, 1e+21], "seebeck_coefficient_microvolt_per_K": {"300 K": [759, 560, 363, 175], "600 K": [827, 628, 430, 233], "900 K": [858, 659, 461, 262]}, "seebeck_coefficient_with_scattering_by_density_of_states_microvolt_per_K": {"300 K": [705, 507, 312, 140], "600 K": [795, 597, 400, 207], "900 K": [842, 643, 445, 250]}, "seebeck_coefficient_by_axis_microvolt_per_K": {"a": {"300 K": [761, 563, 366, 177], "600 K": [828, 630, 431, 234], "900 K": [858, 660, 461, 263]}, "c": {"300 K": [709, 511, 313, 126], "600 K": [794, 596, 398, 207], "900 K": [839, 640, 442, 247]}}, "conductivity_over_relaxation_time_1e18_per_ohm_m_s": {"300 K": [0.012, 0.12, 1.2, 12], "600 K": [0.011, 0.11, 1.1, 10], "900 K": [0.0092, 0.092, 0.91, 8.9]}, "conductivity_over_relaxation_time_by_axis_1e18_per_ohm_m_s": {"a": {"300 K": [0.017, 0.17, 1.7, 17], "600 K": [0.015, 0.15, 1.5, 15], "900 K": [0.013, 0.13, 1.3, 13]}, "c": {"300 K": [0.0018, 0.018, 0.17, 1.4], "600 K": [0.0011, 0.011, 0.11, 0.98], "900 K": [0.00085, 0.0085, 0.085, 0.8]}}, "fermi_level_below_the_valence_band_top_eV": {"300 K": [-0.16, -0.1, -0.04, 0.03], "600 K": [-0.38, -0.26, -0.14, -0.01], "900 K": [-0.62, -0.44, -0.26, -0.07]}, "conductivity_mass_in_electron_masses": {"300 K": [2.3, 2.3, 2.3, 2.4], "600 K": [2.7, 2.7, 2.7, 2.7], "900 K": [3.1, 3.1, 3.1, 3.2]}, "seebeck_mass_in_electron_masses": {"300 K": [7.8, 7.8, 7.8, 7.7], "600 K": [6.6, 6.6, 6.6, 6.4], "900 K": [5.6, 5.6, 5.6, 5.4]}, "highest_power_factor_over_relaxation_time_1e10_W_per_m_K2_s": {"300 K": 36, "600 K": 56, "900 K": 61}, "doping_at_that_power_factor_per_cm3": {"300 K": 1e+21, "600 K": 1e+21, "900 K": 1e+21}, "seebeck_coefficient_at_that_power_factor_microvolt_per_K": {"300 K": 175, "600 K": 233, "900 K": 262}, "gap_of_these_bands_eV": 6.36}, "structure": {"origin_choice": 2, "cell": {"a": 4.076, "c": 5.827}, "sites": [["La", "2c", 0.25, 0.25, 0.2156], ["O", "2a", 0.75, 0.25, 0], ["F", "2b", 0.75, 0.25, 0.5]], "relaxed_in": "r²SCAN", "starting_structure": "a calculated one from the Materials Project"}, "ground_state": {"method": "r²SCAN", "program": "dft", "energy_above_hull_meV_per_atom": 0, "magnetic_order": "none"}, "notes_on_the_results": {"notes": ["The bands are r²SCAN's, corrected by a fit to HSE06's own levels at 83 k-points. Near the edges the fit misses a point that is left out of it by about 14 meV, on average.", "The bands have a gap of 6.36 eV, against a gap of 5.05 eV in r²SCAN with spin–orbit coupling. HSE06 places f bands only roughly, so these results would be unreliable if the narrow f bands of La lay near a band edge, which this calculation doesn't tell.", "Within 0.3 eV of their top, the valence bands have maxima at a point near k = (0.27, 0.27, 0.5) (4 valleys) and at Z (one valley, 0.27 eV lower). Here k is in the reciprocal axes of the conventional cell. Valleys with a barrier of under 15 meV between them count as one.", "The highest power factor is sought among the dopings of 10¹⁷ to 10²¹ per cm³ that give the coefficient the carriers' own sign, and leave the Fermi level within 0.5 eV of the gap. At 300, 600 and 900 K it is still rising at one of those limits."], "on_the_method": {"known_error": "In our only tests with gaps over 1 eV in r²SCAN, on three oxides and TiCoSb, whose gaps reach 2.2 eV, it fell short of all 14 measured coefficients, typically by a third."}}, "run_times": {"this_property": ["r²SCAN+SOC single point with band energies, 5 runs (6 atoms, 96 k-points): from 8 s (bands at 9 k-points) to 21 s (bands at 50 k-points) on 4 vCPUs (AMD EPYC), summing to 66 s.", "r²SCAN+SOC single point with band energies, 2 runs (6 atoms, 96 k-points): 10 s (bands at 73 k-points) and 12 s (bands at 163 k-points) on 16 vCPUs (AMD EPYC).", "Gaussian-process model of a hybrid's correction to the bands, 4 runs: 2 to 3 s each on 4 vCPUs, summing to 9 s.", "HSE06+SOC single point with band energies, 3 runs (6 atoms, 64 k-points, light settings): from 40 s to 55 s (both of those: bands at 20 k-points) on 16 vCPUs (AMD EPYC), summing to 2.4 min.", "BoltzTraP2, band interpolation and Boltzmann transport (6 atoms, 7 bands, 286 irreducible k-points): 15 s on 4 vCPUs (Intel Xeon).", "BoltzTraP2, band interpolation and search for valleys (6 atoms, 7 bands, 286 irreducible k-points): 13 s on 4 vCPUs (Intel Xeon).", "Together these used 51 vCPU-minutes."]}}